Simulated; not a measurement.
{"formula": "Ti2Pd2Cu2GaAl", "space_group": "P-4m2", "property": "Bader charges", "method": {"name": "r²SCAN, with Bader's analysis of the density", "program": "our DFT code", "known_error": "In our tests on over 100 crystals, our DFT code's and VASP's mean charges of an element differed by 0.01 e in the median, and by about 0.3 e at most, in perchlorates, where our DFT code's match a calculation with all the electrons."}, "notes": ["A Bader charge is not an oxidation state: in a salt it's usually smaller, and in an alloy it also counts how the atoms share the space.", "Our own script averages the atoms' charges, and gives any maximum of the density on a bond between two like atoms of a non-metal or metalloid to those atoms.", "Electrons between the atoms, as in an electride, count as an atom's unless the density has a maximum there."], "values": {"mean_charges_e": {"Ti": 1.44, "Pd": -1.57, "Cu": -0.63, "Ga": 0.07, "Al": 1.44}, "mean_basin_volumes_Å3": {"Ti": 9.9, "Pd": 20.7, "Cu": 14.8, "Ga": 14.3, "Al": 8.3}}, "structure": {"cell": {"a": 4.307, "c": 6.122}, "sites": [["Ti", "1a", 0, 0, 0], ["Ti", "1c", 0.5, 0.5, 0.5], ["Pd", "2g", 0, 0.5, 0.2543], ["Cu", "2g", 0, 0.5, 0.7489], ["Ga", "1b", 0.5, 0.5, 0], ["Al", "1d", 0, 0, 0.5]], "relaxed_in": "r²SCAN", "starting_structure": "a calculated one from the Open Quantum Materials Database"}, "ground_state": {"method": "r²SCAN", "program": "our DFT code", "energy_above_hull_meV_per_atom": 19, "magnetic_order": "none"}, "run_times": {"this_property": ["Our DFT code, r²SCAN single point with Bader charges (8 atoms, 768 k-points): 43 s on 4 vCPUs (AMD EPYC)."]}}